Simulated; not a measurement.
{"formula": "Y6AlBi2", "space_group": "P-62m", "property": "electric field gradients and quadrupole couplings", "method": {"name": "r²SCAN+rVV10", "program": "dft", "known_error": "In our tests on 74 crystals, none a known magnet or with a U, 83 quadrupole couplings lay typically 10% from the measured ones, but small ones can be far off, and in four salts with nearly degenerate d orbitals Fe's Mössbauer splittings were mostly 1.6 to 3 times too large."}, "notes": ["The gradients are for atoms at rest. Vzz is the tensor's principal value of largest size. A coupling is the size of eQVzz/h, for the isotope's tabulated quadrupole moment Q (Stone, IAEA, INDC(NDS)-0833, 2021, and for Bi arXiv:2503.19488). A site's number counts its element's sites in the structure's order. The gradients are calculated with harder PAW data than usual, which can change the gradients at elements other than Bi by about a tenth.", "Spin–orbit coupling is left out, which can move the gradients at and beside Bi. In our tests it moved some heavy elements' by next to nothing, and Bi's in Bi₂Se₃ by over half.", "The gradients are those of the magnetic state, whose order, uneven filling of the orbitals or slight distortion can give a site a gradient or an asymmetry that the structure's symmetry forbids. Where it makes a site's atoms differ, the largest is given. An NQR line leaves out the hyperfine field of that order, which would split it.", "The remaining notes are on the crystal's structure and ground state.", "r²SCAN+rVV10 can give a metal moments that are too large, or that the real one lacks, and can choose the wrong order."], "caution": "Some of these results are doubtful; see the notes after them.", "values": {"sites": {"Y1": {"Vzz_1e21_V_per_m2": -3.9, "asymmetry": 0.35}, "Y2": {"Vzz_1e21_V_per_m2": 2.91, "asymmetry": 0.49}, "Al": {"Vzz_1e21_V_per_m2": -2.69, "asymmetry": 0.0, "isotope": "27Al", "quadrupole_coupling_size_MHz": 9.54, "highest_NQR_line_MHz": 2.86}, "Bi": {"Vzz_1e21_V_per_m2": 4.03, "asymmetry": 0.0, "Vzz_axis": "along c", "isotope": "209Bi", "quadrupole_coupling_size_MHz": 41.1, "highest_NQR_line_MHz": 6.86}}}, "structure": {"cell": {"a": 8.225, "c": 4.462}, "sites": [["Y", "3f", 0.4046, 0, 0], ["Y", "3g", 0.7578, 0, 0.5], ["Al", "1a", 0, 0, 0], ["Bi", "2d", "1/3", "2/3", 0.5]], "relaxed_in": "r²SCAN+rVV10", "starting_structure": "a calculated one from the Alexandria database"}, "ground_state": {"method": "r²SCAN+rVV10", "program": "dft", "energy_above_hull_meV_per_atom": 0, "magnetic_order": "ferromagnetic"}, "notes_on_the_results": {"notes": ["By Löwdin's projections, Bi's p orbital along the axis of Vzz holds 1.31 electrons, and the two across it 1.31 each on average. These counts move charge from anions to cations, so they compare only between sites with like neighbours, and to about 0.03 electron. In our tests an imbalance of under 0.2 electron followed the gradient poorly.", "At Y1, Y2 and Al, a coarser mesh of k-points may change the gradient by up to a quarter, or by 0.04 × 10²¹ V/m² where it is small."]}, "run_times": {"this_property": ["r²SCAN+rVV10 single point with electric field gradients, 2 runs (9 atoms, spin-polarised, 800 eV cutoff): 3.0 min (896 k-points) and 5.1 min (1,800 k-points) on 16 vCPUs (AMD EPYC).", "r²SCAN+rVV10 single point (9 atoms, 396 k-points, spin-polarised): 50 s on 16 vCPUs (AMD EPYC).", "Together these used 2.4 vCPU-hours."]}}